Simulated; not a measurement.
{"molecule": "Cu(OMe)", "what": "The cross section and rate for the ionisation of methoxocopper by electrons, with its polarisability, in the gas", "formula": "CH3CuO", "ligands": {"OMe": "methoxo"}, "about": "Each species is calculated as one molecule in vacuum, in its lowest form found. Molecules are chosen to fill series, and some have never been made.", "series": ["The ions of M(OMe), in the gas", "The ions of CuX, in the gas"], "method": {"structure": "The lowest form found of the neutral, a singlet, from starts that the learned potential OrbMol-v2 proposed. It was relaxed in ωB97X-D3(BJ), in PySCF.", "cross_section": "The binary-encounter-Bethe (BEB) model of Kim and Rudd (Phys. Rev. A 50, 3954), a formula with no fitted constant, on the binding and kinetic energies of Hartree–Fock orbitals from PySCF 2.15.1. Those are in def2-TZVP. The level with the largest share (97%) of the orbital that ωB97X-D3(BJ)'s ion lacks is moved to ωB97M-V's vertical ionisation energy, as is any that lies above that, and the others keep Hartree–Fock's energies, which are often too deep. The rates depend strongly on those levels, so they're rougher than the peak. It's the total over all the ions that a collision gives, but leaves out excitation followed by autoionisation. Orbitals of like energies are listed together. Atoms beyond Ne have that basis uncontracted, and SBKJC core potentials, after Huo and Kim (Chem. Phys. Lett. 319, 576). Ionisation from those cores is left out.", "on_G₀W₀'s_levels": "The same sum, on ωB97X-D3(BJ)'s orbitals in that basis, with their binding energies from PySCF's G₀W₀ (density-fitted, by analytic continuation), and with no level moved. Each estimates a band of the photoelectron spectrum, without spin–orbit coupling, though beyond about 20 eV a real band often breaks up into satellites. Levels that DFT puts deeper than 40 eV only keep DFT's energies, and are marked so. A level's make-up is Löwdin's, in the free atoms' orbitals.", "dipole_and_polarisability": "ωB97M-V without its VV10 term, in PySCF, with all electrons in x2c-TZVPPall and diffuse functions. The polarisability is the electronic part alone, from the dipole in small static fields."}, "checks_against_measurements": ["On 1 measured peak cross section of a transition metal's compound, BEB on Hartree–Fock's levels is off by 0.30 Å² (2.0%), but that is too few to judge. BEB on G₀W₀'s levels is off by 9.7%.", "The rates, and the cross sections away from the peak, aren't checked.", "On 23 measured first photoelectron bands of transition metals' compounds (mostly closed shells), G₀W₀ is off by a mean of 0.25 eV (2.6%) and at most 0.7 eV, which passes the limit of 5% that was set beforehand. Their deeper levels aren't checked.", "On 16 measured polarisabilities (of hydrides, halides, three metallocenes and OsO4), ωB97M-V is off by a mean of 0.31 Å³ (3.6%), which passes the limit of 6% that was set beforehand, as do its trends. It had no case like this one, so this counts as unchecked."], "vertical_ionisation_energy_eV": {"ωB97M-V": 8.46, "PBE0-D3(BJ)": 8.37, "r²SCAN-D4": 8.34, "B2GP-PLYP-D3(BJ)": 8.65, "CCSD(T)": 8.61}, "Hartree–Fock_orbitals_[binding_eV,kinetic_eV,electrons]": [[9.5, 72.4, 4, "moved to the ionisation energy"], [12.4, 166.6, 2], [13.6, 187.1, 2], [13.9, 230.0, 4], [13.9, 254.7, 2], [14.9, 131.7, 2], [15.5, 69.6, 4], [23.0, 42.9, 2], [33.4, 69.5, 2], [92.3, 137.1, 6], [141.0, 72.0, 2], [305.3, 436.1, 2], [556.5, 794.5, 2]], "BEB_cross_section_Å²": {"10 eV": 0.343, "12 eV": 0.791, "15 eV": 1.5, "20 eV": 2.99, "30 eV": 5.14, "50 eV": 7.25, "70 eV": 8.0, "100 eV": 8.23, "200 eV": 7.36, "500 eV": 4.92, "1000 eV": 3.18}, "its_peak": {"eV": 98, "Å²": 8.23}, "BEB_rate_coefficient_for_Maxwellian_electrons_m³_per_s": {"kT = 2 eV": {"value": 3.9e-16, "with_the_methods'_highest_and_lowest_ionisation_energies": [3.5e-16, 4.2e-16]}, "kT = 3 eV": {"value": 2.3e-15, "with_the_methods'_highest_and_lowest_ionisation_energies": [2.2e-15, 2.5e-15]}, "kT = 5 eV": {"value": 1.2e-14, "with_the_methods'_highest_and_lowest_ionisation_energies": [1.2e-14, 1.3e-14]}, "kT = 10 eV": {"value": 5.6e-14, "with_the_methods'_highest_and_lowest_ionisation_energies": [5.4e-14, 5.7e-14]}}, "on_G₀W₀'s_levels": {"G₀W₀_levels_[binding_eV,kinetic_eV,electrons,make-up]": [[8.7, 93.1, 4, "60% O 2p"], [10.2, 218.9, 2, "77% Cu 3d"], [10.8, 258.6, 4, "100% Cu 3d"], [11.1, 210.2, 4, "80% Cu 3d"], [13.8, 64.1, 2, "42% O 2p, 29% C 2p"], [14.4, 35.4, 2, "50% C 2p, 26% H 1s"], [14.6, 49.8, 2, "38% C 2p, 33% O 2p"], [20.9, 44.9, 2, "35% C 2s, 33% H 1s"], [28.8, 70.1, 2, "65% O 2s"], [79.1, 136.9, 6, "100% Cu 3p", "DFT's"], [122.8, 71.9, 2, "100% Cu 3s", "DFT's"], [279.6, 435.6, 2, "99% C 1s", "DFT's"], [521.1, 793.9, 2, "100% O 1s", "DFT's"]], "BEB_cross_section_Å²": {"10 eV": 0.217, "12 eV": 0.716, "15 eV": 1.65, "20 eV": 3.44, "30 eV": 5.96, "50 eV": 8.34, "70 eV": 9.15, "100 eV": 9.38, "200 eV": 8.37, "500 eV": 5.61, "1000 eV": 3.63}, "its_peak": {"eV": 96, "Å²": 9.39}, "BEB_rate_coefficient_for_Maxwellian_electrons_m³_per_s": {"kT = 2 eV": 3.5e-16, "kT = 3 eV": 2.4e-15, "kT = 5 eV": 1.3e-14, "kT = 10 eV": 6.3e-14}, "agreement": "Its first level, at 8.65 eV, is 2% above ωB97M-V's vertical ionisation energy. Its peak is 14% above that on Hartree–Fock's levels, and its rate at kT = 3 eV is 1% above theirs."}, "in_ωB97M-V": {"dipole_moment_D": 4.01, "mean_polarisability_Å³": 6.67}, "atoms_in_ωB97X-D3(BJ)_Å": "Cu 0.000 0.000 0.000; C 0.473 1.273 -2.432; O 0.992 0.452 -1.424; H 0.191 2.275 -2.073; H 1.244 1.413 -3.203; H -0.409 0.843 -2.932", "run_times": ["ωB97X-D3(BJ) relaxations of a neutral species, with its vibrations, and its single points in four functionals and with spin–orbit coupling, and its ions at that structure, its Hartree–Fock orbitals and its dipole in small fields, in PySCF (6 atoms): 223 s on 4 vCPUs (AMD EPYC).", "ωB97X-D3(BJ) single points of a neutral and its cation, with the neutral's Hartree–Fock orbitals and G0W0 levels, in PySCF (6 atoms): 49 s on 4 vCPUs (Intel Xeon)."]}